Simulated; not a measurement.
{"formula": "CoTh2Br2", "space_group": "C2/m", "property": "Bader charges", "method": {"name": "r²SCAN+rVV10, with Bader's analysis of the density", "program": "our DFT code", "known_error": "In our tests on over 100 crystals, our DFT code's and VASP's mean charges of an element differed by 0.01 e in the median, and by about 0.3 e at most, in perchlorates, where our DFT code's match a calculation with all the electrons."}, "notes": ["A Bader charge is not an oxidation state: in a salt it's usually smaller, and in an alloy it also counts how the atoms share the space.", "Our own script averages the atoms' charges, and gives any maximum of the density on a bond between two like atoms of a non-metal or metalloid to those atoms.", "Electrons between the atoms, as in an electride, count as an atom's unless the density has a maximum there.", "The values leave out spin–orbit coupling."], "caution": "The crystal's structure or ground state is in some doubt; see the notes after the results.", "values": {"mean_charges_e": {"Co": -1.8, "Th": 1.6, "Br": -0.7}, "mean_basin_volumes_Å3": {"Co": 22.2, "Th": 24.2, "Br": 36.0}}, "structure": {"cell": {"a": 7.245, "b": 3.844, "c": 11.332, "beta": 115.4}, "sites": [["Co", "2a", 0, 0, 0], ["Th", "4i", 0.2523, 0, 0.8549], ["Br", "4i", 0.5589, 0, 0.3498]], "relaxed_in": "r²SCAN+rVV10", "starting_structure": "a calculated one from the Alexandria database"}, "ground_state": {"method": "r²SCAN+rVV10", "program": "our DFT code", "energy_above_hull_meV_per_atom": 0, "magnetic_order": "none"}, "notes_on_the_results": {"notes": ["The remaining notes are on the crystal's structure and ground state.", "The crystal's relaxation moved far from the starting structure."]}, "run_times": {"this_property": ["Our DFT code, r²SCAN+rVV10 single point with Bader charges (5 atoms, 676 k-points): 15 s on 16 vCPUs (Intel Xeon)."]}}